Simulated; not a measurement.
{"formula": "La3YO6", "space_group": "R-3", "property": "point defect", "of": {"defect": "Cl on O's site", "site": ["O", "18f", 0.0303, 0.2121, 0.4056]}, "method": {"name": "HSE06 supercell at one k-point, with the atoms held where r²SCAN left them after a search in PBEsol, and corrected for its size", "program": "VASP 6.6.1, with our DFT code for the band gap and the permittivities, and pydefect 0.10.1 for the correction", "known_error": "Twenty donors' levels were 0.13 eV from measured ones on average, but the eight deeper than 0.1 eV were 0.3 off and the worst 1.2."}, "notes": ["Charges from +1 to −1 were calculated, in a supercell of 60 atoms whose images lie 10.1 Å apart. There, at one mean-value k-point, away from Γ, VASP relaxed twelve defect structures with PBEsol, and then, with r²SCAN, the best at each charge that the defect held. A relaxation stops, often at its first step in the second functional, once it is predicted to gain under 4 meV more in the first or 8 meV in the second, and that gain is counted. One that runs out of steps may have up to 50 meV left. The size correction (after Kumagai and Oba) uses a static permittivity of 14.9 to 16.6 by axis. Of two sites it is on the one that is lowest at a charge of +1, by 0.56 eV in PBEsol. Its other charges were started only there, and on another site its levels may differ.", "Only the nearest neighbours are listed, so longer bonds may be left out.", "The remaining notes are on the crystal's structure and ground state.", "The gap in r²SCAN is typically 20 to 30% too narrow, by our tests."], "caution": "Some of these results are doubtful; see the notes after them.", "structure": {"cell": {"a": 10.145, "c": 11.787}, "sites": [["La", "18f", 0.0384, 0.2661, 0.2089], ["Y", "3a", 0, 0, 0], ["Y", "3b", 0, 0, 0.5], ["O", "18f", 0.0274, 0.1845, 0.8776], ["O", "18f", 0.0303, 0.2121, 0.4056]], "relaxed_in": "r²SCAN", "starting_structure": "a calculated one from the Alexandria database"}, "values": {"host_band_gap_eV": 5.38, "stable_charges": [1, 0], "transition_levels": [{"charges": "+1/0", "above_valence_band_eV": 4.87, "below_conduction_band_eV": 0.52}]}, "ground_state": {"method": "r²SCAN", "program": "our DFT code", "energy_above_hull_meV_per_atom": 4, "magnetic_order": "none"}, "notes_on_the_results": {"notes": ["VASP then ran HSE06 on four of the defect's structures and on the perfect cell, with the atoms held. Those are the states that were stable in r²SCAN or might become so, and the hybrid hasn't tested any other charge. The valence-band top is the perfect cell's highest level, moved by r²SCAN's step from its k-point to the true top, and the gap of 5.4 eV is HSE06's by our DFT code.", "As the Fermi level rises through the gap, the defect's charge goes from +1 to 0. (+1/0) lies 4.87 eV above the valence-band top and 0.52 eV below the conduction-band bottom. No negative state was found to be stable in the gap (though the crossing (0/−1) lies only 0.43 eV inside the conduction band).", "Counting from the valence-band top, the study from r²SCAN's energies, in the same gap, has (+1/0) at 4.77 eV.", "At a charge of +1, it has 1 Y at 2.67 Å, 3 La at 2.75 to 3.05 Å and 2 O at 3.07 to 3.21 Å, where O had 1 Y at 2.30 Å, 3 La at 2.37 to 2.52 Å and 1 O at 3.00 Å, and lies 0.6 Å off the site. At a charge of 0, with one unpaired electron and 38% of the atoms' spin on one Y, it has 1 Y at 2.71 Å, 3 La at 2.78 to 3.02 Å and 2 O at 3.04 to 3.20 Å, where O had 1 Y at 2.30 Å, 3 La at 2.37 to 2.52 Å and 1 O at 3.00 Å, and lies 0.6 Å off the site.", "Much of the conduction-band bottom lies on La, whose 4f levels r²SCAN misplaces, so the defect's levels are less sure than usual. At a charge of −1 the extra electrons spread widely from each of the search's usual starting structures that settled in PBEsol, whose conduction band lies too low. So four distorted starting structures were relaxed again at a k-point where that band lies 0.40 eV higher. The lowest structure that kept those electrons localised was relaxed in r²SCAN at the usual k-point, and kept them there too.", "HSE06 often makes so wide a gap too narrow, by a few tenths of an eV or, in the widest, by over 2 eV, so levels may lie further from one edge or both than is given, and one just inside the true gap may be missed.", "The remaining notes are on the crystal's structure and ground state.", "Learned potentials relaxed some other structures of this formula and put them higher, and DFT didn't calculate them, so one may still be lower."]}, "run_times": {"this_property": ["Our DFT code, r²SCAN single point (20 atoms, 32 k-points): 11 s on 4 vCPUs (Intel Xeon 6975P-C).", "Our DFT code, HSE06 single point with band energies (20 atoms, 3×3×3 k-mesh, bands at 1 k-point): 72 s on 16 vCPUs (AMD EPYC).", "Our DFT code, r²SCAN single point with band energies (20 atoms, 54 k-points, bands at 4 k-points): 6 s on 16 vCPUs (AMD EPYC).", "Our DFT code, r²SCAN DFPT Γ-point phonons, permittivity and Born charges with their ground state (20 atoms, 32 k-points, further k-points of its own for the field's response): 32 s on 16 vCPUs (AMD EPYC).", "pydefect, finite-size charge corrections, 22 runs: 2 to 4 s each on 4 vCPUs (AMD EPYC), summing to 55 s.", "Its runs, timed or not, include those on the perfect crystal, and the semilocal search for the defect's structures."]}}